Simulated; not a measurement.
{"step": "H in the O vacancy → the vacancy + H on a nearby anion, in a cell of charge +1", "site": "a vacancy of O", "place": "2.4 Å into the amorphous InGaZnO₄ from interface 1, amorphous InGaZnO₄ under amorphous HfO₂", "stack": "amorphous HfO₂ on amorphous InGaZnO₄", "series": ["the reactions of one O vacancy (at O227, a vacancy of O) in a stack of amorphous HfO₂ on amorphous InGaZnO₄, by the reagent", "the step H in the O vacancy → the vacancy + H on a nearby anion, in a cell of charge +1, at the O vacancy of amorphous InGaZnO₄ in a stack of amorphous HfO₂ on amorphous InGaZnO₄, by its depth at interface 1, amorphous InGaZnO₄ under amorphous HfO₂", "H in the O vacancy → the vacancy + H on a nearby anion, in a cell of charge +1, at the vacancy that O227 leaves in a stack of amorphous HfO₂ on amorphous InGa₃Zn₂O₈, and in stacks made from the same glass, by the channel's share of In among In and Ga"], "model": "The clean cell has 260 atoms and is 11.0 × 11.0 Å in the plane. It repeats 14 Å of amorphous InGaZnO₄ and 12 Å of amorphous HfO₂, with no vacuum. The periodic stack has 14 Å of amorphous InGaZnO₄ and 12 Å of amorphous HfO₂, with two abrupt interfaces and no hydrogen. Both glasses were melted and quenched together, with walls to keep their cations from mixing, on the learned potential NEP89, and then annealed on the learned potential PET-MAD, while a restraint kept the layers from polarising along the normal. This one was chosen from 8 that r²SCAN relaxed, by their energies, gaps, built-in fields and odd coordinations. r²SCAN aged it by keeping whichever of 280 local disturbances lowered it, and relaxed its atoms and its period at a fixed area. It is one model of many possible local structures.", "method": "Plane-wave PAW DFT in our DFT code, with waves that fade out about a cutoff of 510 eV and end at 561, the one k-point (¼, ¼, ¼) and 0.01 eV of Gaussian smearing. A model of springs sketched routes for this step, with its possible partners and the sides from which they meet. A learned potential followed those, and proposed 4 routes. The meta-GGA r²SCAN took a single point at each one's top, and relaxed the ends of the lowest 3, with all atoms free in a fixed lattice. It ran a climbing-image nudged elastic band of five inner images on 2 of them, and the one with about the lowest top is given, with a preference for the named bonds and for low ends. The screened hybrid HSE06 then relaxed that route's ends and band again. The values in the double range-separated hybrid HISS are single points on HSE06's structures. A charge's periodic images are removed by this study's own solution of Komsa and Pasquarello's model for layered dielectrics. A band edge is the bulk's in the same functional, lined up by the potential in its layer. Every functional's start, top and end were solved with a search for lower electronic states. This is one step at one site of one model, and another mechanism can be lower. The energies have no vibrations, tunnelling or temperature.", "known_errors": "Against 10 measured activation energies of H₂'s reaction with dangling bonds and of the H's loss, with zero-point terms, HSE06 was 0.35 eV off on average (16% of their size). That missed our marks, but beat predicting no change between like cases. The others' mean misses were: HISS 0.36 eV (17%), r²SCAN 0.39 eV (18%). At the Si and Ge of a channel, its barriers counted from H₂ in the gas were on average 0.33 eV too low (21%), and its energies to free an H atom 0.48 eV too high (18%). Some of the measured barriers count from H₂ dissolved in the oxide, which could move that first error by 0.1 eV (6%) either way. Those are all in Si, SiGe, SiC or SiO₂, and no other material's, passivant's or step's energy was checked. In 162 cases drawn at random, a wider search from another seed found a top over 0.1 eV lower in r²SCAN for 11, by up to 1.05 eV (65% of its barrier). In 124 cases, VASP's r²SCAN barrier on the same structures differed by 0.01 eV on average (0.9%).", "notes": ["In r²SCAN another route's end, with the products placed otherwise, lies 0.22 eV under this one's, so the barrier from there is that much higher."], "conventions": "The reaction energy is the end's less the start's. Each is this route's own local minimum, with the reactants or the products side by side, and their lowest form can lie well under it. Atoms keep their numbers in the clean stack, but for added ones and the site's own H, which follow those, and z runs across the layers. Each near atom is given in one periodic image, so a bond may cross the cell's edge. An IAO charge is an atom's charge in our DFT code's intrinsic atomic orbitals. This thin cell's gap is wider than the bulk's, so it can hold a carrier on atoms that it would leave in a thick layer.", "bonds_in_HSE06": {"broken": ["Ga12–H261", "In29–O197"], "formed": ["Ga12–In26", "O197–H261"]}, "barrier_eV": {"HSE06": 1.21, "HISS": 1.47, "r²SCAN": 1.15}, "reverse_barrier_eV": {"HSE06": 0.54, "HISS": 0.58, "r²SCAN": 0.41}, "reaction_energy_eV": {"HSE06": 0.67, "HISS": 0.89, "r²SCAN": 0.74}, "agreement_of_the_functionals": {"spread_of_the_barrier": "0.32 eV, or 26% of HSE06's barrier", "all_give_the_reaction_energy_one_sign": true}, "paths": {"HSE06": {"distance_along_it_angstrom": [0.0, 0.46, 1.01, 1.48, 1.8, 2.17, 2.53], "uncorrected_energy_eV": [0.0, 0.07, 0.55, 1.21, 0.87, 0.69, 0.66], "lengths_angstrom": {"Ga12–In26": [3.53, 3.54, 3.44, 3.32, 3.23, 3.07, 3.0], "Ga12–H261": [1.61, 1.58, 1.58, 1.76, 2.0, 2.17, 2.26], "In21–H261": [2.6, 2.49, 2.42, 2.37, 2.39, 2.47, 2.52], "In29–O197": [2.19, 2.19, 2.23, 2.32, 2.41, 2.52, 2.62], "O197–H261": [2.68, 2.45, 1.91, 1.33, 1.03, 0.99, 0.98]}}, "r²SCAN": {"distance_along_it_angstrom": [0.0, 0.51, 1.02, 1.54, 1.83, 2.15, 2.48], "uncorrected_energy_eV": [0.0, 0.07, 0.46, 1.15, 0.9, 0.76, 0.73], "lengths_angstrom": {"Ga12–In26": [3.51, 3.53, 3.43, 3.29, 3.22, 3.08, 3.01], "Ga12–H261": [1.6, 1.57, 1.56, 1.76, 1.97, 2.13, 2.24], "In21–H261": [2.57, 2.46, 2.4, 2.36, 2.38, 2.46, 2.52], "In29–O197": [2.19, 2.2, 2.23, 2.32, 2.4, 2.49, 2.57], "O197–H261": [2.69, 2.45, 1.96, 1.32, 1.04, 1.0, 0.98]}}}, "hydrogen's_vibrations_in_r²SCAN": {"moving_atoms_with_all_others_held": ["H261"], "harmonic_modes_per_cm": {"start": [683, 724, 1755], "top": ["1161i", 1013, 1309], "end": [766, 1073, 3223]}, "zero_point_energy_to_add_eV": {"barrier": {"H": -0.052, "D": -0.037}, "reverse_barrier": {"H": -0.17, "D": -0.12}, "reaction_energy": {"H": 0.118, "D": 0.083}}}, "rates": {"about": "Estimates as (kT/h) exp(−barrier/kT), with any zero-point term above, and with no entropy or tunnelling. They are for atoms that already lie as at that end, so the supply of a reactant isn't in them. A barrier under 0.15 eV has none, nor has a path with no top between its ends, or an end that is held or that lies over a dip. The isotope ratio is from the harmonic partition functions of the modes above. An error of 0.1 eV is a factor of 18 at 125 °C, and of 6 at 400 °C.", "forward at 125 °C": {"log10_per_second": {"HSE06": -1.7, "HISS": -5.0, "r²SCAN": -1.0}, "spread_in_decades": 4.0, "rate_over_that_with_D_for_every_moving_H": 1.8}, "forward at 400 °C": {"log10_per_second": {"HSE06": 4.5, "HISS": 2.5, "r²SCAN": 4.9}, "spread_in_decades": 2.4, "rate_over_that_with_D_for_every_moving_H": 1.6}, "reverse at 125 °C": {"log10_per_second": {"HSE06": 8.2, "HISS": 7.7, "r²SCAN": 9.9}, "spread_in_decades": 2.2, "rate_over_that_with_D_for_every_moving_H": 4.5}, "reverse at 400 °C": {"log10_per_second": {"HSE06": 10.4, "HISS": 10.1, "r²SCAN": 11.4}, "spread_in_decades": 1.3, "rate_over_that_with_D_for_every_moving_H": 2.5}}, "electrons_in_HSE06": {"gap of amorphous InGaZnO₄, eV": 2.62, "start": {"iao_charges": {"H261": -0.18, "Ga12": 0.93, "In26": 1.15, "Zn57": 1.52, "In21": 1.18, "O197": -0.81}}, "top": {"iao_charges": {"H261": 0.15, "Ga12": 0.66, "In26": 1.08, "Zn57": 1.51, "In21": 1.18, "O197": -0.76}, "localised orbitals over the valence edge of amorphous InGaZnO₄": [{"eV": 1.0, "spin": "both", "filling": 1.0, "largest_shares": {"H261": 0.21, "O197": 0.18, "Ga12": 0.16, "O196": 0.07}}]}, "end": {"iao_charges": {"H261": 0.35, "Ga12": 0.6, "In26": 0.92, "Zn57": 1.51, "In21": 1.17, "O197": -0.7}, "localised orbitals over the valence edge of amorphous InGaZnO₄": [{"eV": 1.16, "spin": "both", "filling": 1.0, "largest_shares": {"Ga12": 0.25, "In26": 0.12, "O196": 0.09, "H261": 0.07}}, {"eV": 4.44, "spin": "both", "filling": 0.0, "largest_shares": {"In26": 0.11, "Ga12": 0.06, "O95": 0.03, "O191": 0.02}}]}}, "ends_in_HSE06": {"start": [{"atom": "H261", "bonds_angstrom": {"Ga12": 1.605}}, {"atom": "Ga12", "bonds_angstrom": {"H261": 1.605, "O212": 1.835, "O196": 1.84, "O112": 1.861}, "bond_angles_degrees": [93.5, 99.5, 108.7, 111.0, 120.7, 123.4]}, {"atom": "In26", "bonds_angstrom": {"O211": 2.141, "O95": 2.155, "O251": 2.16, "O105": 2.193, "O191": 2.201}}, {"atom": "Zn57", "bonds_angstrom": {"O85": 1.859, "O113": 1.977, "O117": 1.979, "O257": 2.126}, "bond_angles_degrees": [88.7, 89.1, 101.8, 106.7, 119.5, 140.1]}, {"atom": "In21", "bonds_angstrom": {"O85": 2.046, "O197": 2.101, "O213": 2.112, "O237": 2.121}, "bond_angles_degrees": [95.3, 98.4, 98.9, 106.2, 122.2, 138.8]}, {"atom": "O197", "bonds_angstrom": {"Ga20": 1.843, "In21": 2.101, "In29": 2.188}, "bond_angles_degrees": [115.8, 117.0, 124.1]}], "end": [{"atom": "H261", "bonds_angstrom": {"O197": 0.977}}, {"atom": "Ga12", "bonds_angstrom": {"O196": 1.871, "O212": 1.909, "O112": 1.99, "In26": 3.002}, "bond_angles_degrees": [90.3, 91.7, 98.3, 104.7, 117.5, 152.9]}, {"atom": "In26", "bonds_angstrom": {"O211": 2.198, "O95": 2.239, "O105": 2.297, "O191": 2.311, "O251": 2.317, "Ga12": 3.002}}, {"atom": "Zn57", "bonds_angstrom": {"O85": 1.875, "O113": 1.979, "O117": 1.994, "O257": 2.107}, "bond_angles_degrees": [87.3, 88.9, 103.5, 107.9, 118.3, 139.7]}, {"atom": "In21", "bonds_angstrom": {"O85": 2.044, "O213": 2.084, "O237": 2.085, "O197": 2.225, "O82": 2.403}}, {"atom": "O197", "bonds_angstrom": {"H261": 0.977, "Ga20": 1.94, "In21": 2.225}, "bond_angles_degrees": [96.2, 98.1, 119.1]}]}, "near_atoms_in_HSE06_angstrom": {"start": {"H261": [-0.48, -0.89, 0.55], "O197": [0.43, 1.53, -0.17], "Ga12": [0.82, -1.67, 0.01], "In21": [0.02, 1.29, 1.88], "O112": [1.5, -0.75, -1.46], "Ga20": [2.08, 0.93, -0.73], "In26": [-2.57, -0.71, -0.23], "O211": [-1.64, -0.09, -2.06], "O251": [-2.39, 1.39, 0.26], "In29": [-1.27, 1.83, -1.5], "O85": [-1.5, 0.09, 2.55], "O237": [1.58, 0.08, 2.66], "O212": [2.16, -2.15, 1.16], "O196": [0.13, -3.37, -0.09], "Zn57": [-1.01, -1.6, 3.16], "O82": [2.26, 2.49, 1.81], "O95": [-2.71, -2.8, -0.71], "O83": [2.75, 2.18, -1.91], "O213": [-0.88, 3.16, 2.25], "Ga15": [3.23, 0.94, 2.22], "O185": [-0.38, 3.24, -2.66], "In33": [-0.57, 4.36, 0.63], "O79": [1.2, 4.49, -0.34], "O257": [-2.6, -2.81, 2.43], "Zn60": [1.61, 3.43, 3.31]}, "top, those over 0.1 Å from the start": {"H261": [0.0, 0.0, 0.0], "O197": [0.41, 1.25, -0.18], "Ga12": [0.72, -1.61, 0.06], "In21": [0.08, 1.31, 1.97], "O112": [1.66, -0.85, -1.51], "Ga20": [2.16, 0.81, -0.77], "In26": [-2.46, -0.7, -0.21], "In29": [-1.34, 1.88, -1.56], "O85": [-1.48, 0.03, 2.41], "O196": [0.06, -3.35, -0.01], "O79": [1.14, 4.36, -0.33]}, "end, those over 0.1 Å from the start": {"H261": [0.02, 0.51, -0.36], "O197": [0.51, 1.33, -0.14], "Ga12": [0.57, -1.63, 0.12], "In21": [0.09, 1.3, 2.04], "Ga20": [2.26, 0.77, -0.77], "In26": [-2.28, -0.75, -0.17], "O211": [-1.58, 0.0, -2.12], "O251": [-2.31, 1.54, 0.19], "In29": [-1.51, 1.97, -1.69], "O196": [0.08, -3.43, -0.02], "O79": [1.14, 4.31, -0.33]}}, "other_routes_in_r²SCAN": ["Its top lies 0.18 eV over the given one's."], "run_times": ["r²SCAN relaxation in our DFT code (260 atoms): 120 s on 16 vCPUs (AMD EPYC).", "r²SCAN single point with a search for lower states in our DFT code, 4 runs (260 atoms): 162 to 378 s each on 32 vCPUs (AMD EPYC, Intel Xeon).", "sketches of the reaction's routes from a model of springs: 5 s on 2 vCPUs (AMD EPYC).", "searches for saddles and their ends with a learned potential, and not DFT (260 atoms): 50 s on one shared H100.", "r²SCAN single point in our DFT code, 4 runs (260 atoms): 95 to 123 s each on 16 vCPUs (AMD EPYC, Intel Xeon).", "r²SCAN relaxation of a reaction's end in our DFT code, 6 runs (260 atoms): 203 to 334 s each on 16 vCPUs (AMD EPYC, Intel Xeon).", "r²SCAN elastic band in our DFT code, 2 runs (260 atoms): 748 to 1,180 s each on 32 vCPUs (AMD EPYC).", "HSE06 relaxation in our DFT code (260 atoms): 395 s on 32 vCPUs (AMD EPYC).", "HSE06 single point with a search for lower states in our DFT code (260 atoms): 70 s on one H100.", "HSE06 relaxation of a reaction's end in our DFT code, 2 runs (260 atoms): 18 to 28 s each on one H200.", "HSE06 elastic band in our DFT code (260 atoms): 117 s on one H100.", "HSE06 single point with a search for lower states in our DFT code, 3 runs (260 atoms): 60 to 67 s each on one H200.", "HISS single point with a search for lower states in our DFT code, 3 runs (260 atoms): 84 to 98 s each on one H200.", "HISS single point with a search for lower states in our DFT code (260 atoms): 96 s on one H100.", "r²SCAN displacements of hydrogen in our DFT code, 3 runs (260 atoms): 357 to 416 s each on 16 vCPUs (AMD EPYC, Intel Xeon)."]}